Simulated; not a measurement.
{"formula": "Pd6Bi2Te", "space_group": "Immm", "property": "band gap", "method": {"name": "HSE06, without phonons or spin–orbit coupling, but for the values that name the coupling", "program": "dft", "known_error": "In our tests HSE06 closed several narrow gaps, of up to 0.3 eV, and an optical one of 0.75 eV. A zero can also be false where the real crystal has a lower symmetry."}, "notes": ["The calculation keeps the crystal's symmetry, so it could miss a gap that needs orbitals or charges to order, or atoms to pair."], "structure": {"cell": {"a": 3.44, "b": 7.75, "c": 13.239}, "sites": [["Pd", "4g", 0, 0.2212, 0], ["Pd", "8l", 0, 0.2065, 0.3342], ["Bi", "4i", 0, 0, 0.165], ["Te", "2c", 0.5, 0.5, 0]], "relaxed_in": "r²SCAN", "starting_structure": "a calculated one from the Alexandria database"}, "values": {"band_gap_eV": 0.0, "band_gap_with_spin_orbit_eV": 0.0}, "ground_state": {"method": "r²SCAN", "program": "dft", "energy_above_hull_meV_per_atom": 103, "band_gap_eV": 0.0, "band_gap_with_spin_orbit_eV": 0.0, "magnetic_order": "none"}, "notes_on_the_results": {"notes": ["When HSE06 is made self-consistent with spin–orbit coupling, there is still no gap."]}, "run_times": {"this_property": ["HSE06 single point with band energies (9 atoms, 80 k-points, bands at 10 k-points): 45 s on 16 vCPUs (Intel Xeon).", "HSE06 single point (9 atoms, 80 k-points): 38 s on 16 vCPUs (Intel Xeon).", "r²SCAN+SOC single point with band energies (9 atoms, 192 k-points, with a search for the band edges over many further k-points): 22 s on 16 vCPUs (AMD EPYC).", "HSE06+SOC single point with band energies (9 atoms, 80 k-points, bands at 1 k-point): 2.6 min on 32 vCPUs (Intel Xeon).", "Together these used 1.9 vCPU-hours."]}}